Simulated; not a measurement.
{"formula": "CoP2O7", "space_group": "P2_1", "property": "Bader charges", "method": {"name": "r²SCAN+U (U = 2.3 eV on Co), with Bader's analysis of the density", "program": "our DFT code", "known_error": "In our tests on over 100 crystals, our DFT code's and VASP's mean charges of an element differed by 0.01 e in the median, and by about 0.3 e at most, in perchlorates, where our DFT code's match a calculation with all the electrons."}, "notes": ["Sites are numbered by element in the order of the structure's list, and are given only where an element's atoms differ by 0.05 e or more.", "A Bader charge is not an oxidation state: in a salt it's usually smaller, and in an alloy it also counts how the atoms share the space.", "Our own script averages the atoms' charges, and gives any maximum of the density on a bond between two like atoms of a non-metal or metalloid to those atoms.", "The remaining notes are on the crystal's structure and ground state.", "In our tests on oxides, the gap in r²SCAN with a U missed measured ones by 0.5 eV on average, and was about as often too wide as too narrow.", "r²SCAN+U can choose the wrong magnetic order, or give one to a crystal that really has none."], "values": {"mean_charges_e": {"Co": 1.84, "P": 3.88, "O": -1.37}, "charges_of_unlike_sites_e": {"O1": -1.34, "O2": -1.34, "O3": -1.38, "O4": -1.35, "O5": -1.58, "O6": -1.32, "O7": -1.28}, "mean_basin_volumes_Å3": {"Co": 6.6, "P": 2.8, "O": 14.4}}, "structure": {"cell": {"a": 4.627, "b": 7.653, "c": 6.765, "beta": 106.16}, "sites": [["Co", "2a", 0.222, 0, 0.2274], ["P", "2a", 0.2237, 0.7332, 0.6017], ["P", "2a", 0.389, 0.3194, 1.0058], ["O", "2a", -0.0541, 0.6902, 0.6729], ["O", "2a", 0.1464, 0.458, 0.9602], ["O", "2a", 0.1145, 0.8352, 0.4049], ["O", "2a", 0.2838, 0.1322, 0.0094], ["O", "2a", 0.4202, 0.8669, 0.7663], ["O", "2a", 0.4148, 0.5707, 0.5906], ["O", "2a", 0.405, 0.8163, 0.1375]], "relaxed_in": "r²SCAN+U (U = 2.3 eV on Co)", "starting_structure": "a calculated one from the Alexandria database"}, "ground_state": {"method": "r²SCAN+U", "program": "our DFT code", "energy_above_hull_meV_per_atom": 127, "magnetic_order": "antiferromagnetic", "kind_of_order_is_decided_in_this_method": false}, "notes_on_the_results": {"notes": ["The remaining notes are on the crystal's structure and ground state.", "In r²SCAN+U, the closest state found with a higher spin on all of its Co lies 35 meV per such Co above the ground state. The balance between spin states depends strongly on the U, so the real crystal may be in another.", "A state with higher spins lies so close that the kind of order isn't decided.", "Its competing phases had fewer starts in their searches, so one with Co may have a lower state too, which would raise the energy above the hull."]}, "run_times": {"this_property": ["Our DFT code, r²SCAN+U single point with Bader charges (40 atoms, 90 k-points, spin-polarised): 3.1 min on 16 vCPUs (Intel Xeon)."]}}